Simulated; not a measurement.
{"formula": "VAl", "space_group": "Pmma", "property": "plasma frequency and Fermi velocity", "method": {"name": "r²SCAN", "program": "The DFT code and BoltzTraP2 26.3.1", "known_error": "In our tests on 28 metals, its plasma frequencies missed the measured ones by 13% in the median and were mostly too high, most of all in the magnets Fe and FeSn, at 1.7 and 2.6 times the measured."}, "notes": ["BoltzTraP2 interpolated the bands from 2024 irreducible k-points. The sums over the Fermi surface are at 300 K, without spin–orbit coupling. The plasma frequency is Drude's, unscreened. All electrons are taken to have one mean free path λ, which isn't calculated. Correlations that make electrons heavier are left out.", "These are the figures of the magnetic order that is given, and can change much with that order.", "The remaining notes are on the crystal's structure and ground state.", "r²SCAN can give a metal moments that are too large, or that the real one lacks, and can choose the wrong order."], "caution": "The crystal's structure or ground state is in some doubt; see the notes after the results.", "values": {"plasma_frequency_eV": 3.53, "rms_fermi_velocity_1e5_m_per_s": 3.36, "resistivity_times_mean_free_path_1e-16_ohm_m2": 14.6, "lowest_plasma_frequency_eV": 2.5, "highest_plasma_frequency_eV": 4.55, "resistivity_times_mean_free_path_along_best_axis_1e-16_ohm_m2": 8.88, "resistivity_times_mean_free_path_along_worst_axis_1e-16_ohm_m2": 24.1}, "structure": {"cell": {"a": 4.418, "b": 2.686, "c": 4.835}, "sites": [["V", "2e", 0.25, 0, 0.1403], ["Al", "2f", 0.25, 0.5, 0.6522]], "relaxed_in": "r²SCAN", "starting_structure": "a calculated one from the Open Quantum Materials Database"}, "ground_state": {"method": "r²SCAN", "program": "dft", "energy_above_hull_meV_per_atom": 79, "magnetic_order": "antiferromagnetic"}, "notes_on_the_results": {"notes": ["The plasma frequency is 4.55 eV along a, 3.25 along c and 2.50 along b, with a root mean square of 3.53. On their own k-mesh, these sums have 0.61 states per eV and atom at the Fermi level.", "The resistivity times λ is 8.88 × 10⁻¹⁶ Ω m² along a, 19.7 along c and 24.1 along b, with a harmonic mean of 14.6.", "The remaining notes are on the crystal's structure and ground state.", "The crystal lies 79 meV per atom above another structure of this formula, one from OQMD in space group P2_1/m."]}, "run_times": {"this_property": ["r²SCAN single point with band energies, 8 runs (8 atoms, 1,920 k-points, spin-polarised): from 15 s (bands at 125 k-points) to 45 s (bands at 320 k-points) on 16 vCPUs (Intel Xeon), summing to 3.7 min.", "BoltzTraP2, band interpolation and Boltzmann transport, 4 runs (8 atoms, 12 bands): from 9 s (125 irreducible k-points) to 33 s (2,024 irreducible k-points) on 4 vCPUs (AMD EPYC), summing to 63 s.", "Together these used 64 vCPU-minutes."]}}